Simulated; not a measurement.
{"formula": "TiAgIn", "space_group": "Cmcm", "property": "electric field gradients and quadrupole couplings", "method": {"name": "r²SCAN", "program": "dft", "known_error": "In our tests on 74 crystals, none a known magnet or with a U, 83 quadrupole couplings lay typically 10% from the measured ones, but small ones can be far off, and in four salts with nearly degenerate d orbitals Fe's Mössbauer splittings were mostly 1.6 to 3 times too large."}, "notes": ["The gradients are for atoms at rest. Vzz is the tensor's principal value of largest size. A coupling is the size of eQVzz/h, for the isotope's tabulated quadrupole moment Q (Stone, IAEA, INDC(NDS)-0833, 2021).", "Spin–orbit coupling is left out, which can move the gradients at and beside In. In our tests it moved some heavy elements' by next to nothing, and Bi's in Bi₂Se₃ by over half.", "The gradients are those of the magnetic state, whose order, uneven filling of the orbitals or slight distortion can give a site a gradient or an asymmetry that the structure's symmetry forbids. Where it makes a site's atoms differ, the largest is given. An NQR line leaves out the hyperfine field of that order, which would split it.", "The remaining notes are on the crystal's structure and ground state.", "r²SCAN can give a metal moments that are too large, or that the real one lacks, and can choose the wrong order."], "caution": "Some of these results are doubtful; see the notes after them.", "values": {"sites": {"Ti": {"Vzz_1e21_V_per_m2": 0.48, "asymmetry": 0.41, "isotope": "49Ti", "quadrupole_coupling_size_MHz": 2.89, "highest_NQR_line_MHz": 0.609}, "Ag": {"Vzz_1e21_V_per_m2": 0.95, "asymmetry": 0.26}, "In": {"Vzz_1e21_V_per_m2": 8.68, "asymmetry": 0.93, "Vzz_axis": "along a (towards a neighbouring In)", "isotope": "115In", "quadrupole_coupling_size_MHz": 162, "highest_NQR_line_MHz": 25.0}}}, "structure": {"cell": {"a": 3.049, "b": 15.444, "c": 4.77}, "sites": [["Ti", "4c", 0, 0.0512, 0.25], ["Ag", "4c", 0, 0.7183, 0.25], ["In", "4c", 0, 0.3855, 0.25]], "relaxed_in": "r²SCAN", "starting_structure": "a calculated one from the Alexandria database"}, "ground_state": {"method": "r²SCAN", "program": "dft", "energy_above_hull_meV_per_atom": 19, "magnetic_order": "antiferromagnetic", "kind_of_order_is_decided_in_this_method": false}, "notes_on_the_results": {"notes": ["By Löwdin's projections, In's p orbital along the axis of Vzz holds 0.76 electrons, and the two across it 1.00 each on average. These counts move charge from anions to cations, so they compare only between sites with like neighbours, and to about 0.03 electron. In our tests such counts followed large changes of a gradient, but not always those of about 10%.", "At Ti and Ag, a coarser mesh of k-points may change the gradient by up to a quarter, or by 0.04 × 10²¹ V/m² where it is small.", "Where the asymmetry is near 1, Vzz's sign and axis say little.", "The remaining notes are on the crystal's structure and ground state.", "The magnetic order is undecided, since the lowest states are too close to rank with confidence."]}, "run_times": {"this_property": ["r²SCAN single point with electric field gradients, 2 runs (12 atoms, spin-polarised): 26 s (432 k-points) and 46 s (810 k-points) on 16 vCPUs (AMD EPYC).", "r²SCAN single point (12 atoms, 486 k-points, spin-polarised): 43 s on 16 vCPUs (AMD EPYC).", "Together these used 31 vCPU-minutes."]}}